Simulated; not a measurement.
{"material": "amorphous SiO₂/largely crystalline HfO₂ with an oxide layer of 50% Mo and 50% Ti", "family": "dipole layers between amorphous silica and largely crystalline hafnia", "design": {"dopant": "Mo", "codopant": "Ti", "share": 50}, "added_cations_1e14_per_cm2": {"Mo": 3.63, "Ti": 3.63}, "method": "Learned potentials made this structure. NEP89 quenched the two films, and PET-MAD relaxed them, and then, with every mass set to 25 u, melted the middle of the stack at 5000 K, held it at 3200 K for 4.5 ps, cooled it to 1400 K in 9 ps and then to 100 K, and relaxed it. r²SCAN at 500 eV (PAW, Γ point, dipole correction) then relaxed it for up to 12 steps, towards 0.12 eV/Å. Atoms tagged 0 stayed where the potentials put them, and those tagged 2 moved as one body. The undoped stacks' and crystalline oxides' values were calculated beforehand in the DFT code, with the same PAW files. A threshold shift is the vacuum step of a blank, which is the same stack with a layer of HfO₂, less this stack's.", "check_against_measurements": "This method missed its check: for six elements, differences between mean shifts were 0.32 V off, where 0.25 was allowed and predicting no change gives 0.44. That supports a large change's direction, and not its size. The other quantities are unchecked. No measured shift was compared for Mo. Measured with Ti alone, in other stacks: about +0.25 V for 1 nm of its oxide (Maeng et al., Applied Physics Letters 96, 082905, 2010).", "limits": "There is no silicon channel, gate metal or fixed charge, and the layer was put at the interface by hand. The potentials have no explicit long-range electrostatics. PET-MAD's energies favour large dipoles more than r²SCAN's do, so it probably exaggerates differences between layers. The slab's free faces can set its gap. The melt's height is fixed by an assumed volume for each oxide, which the added thickness mostly repeats.", "note": "This is one small glass. Its step scatters from glass to glass by 0.6 to 1.2 V, depending on the layer, so only the mean of many is a prediction. A state's shares are as the DFT code divides it among the atoms, and another division would give other shares.", "zero_of_the_shifts": "The blank only adds HfO₂ to HfO₂, which should shift nothing, yet its vacuum step lies 0.26 ± 0.05 V from that of the stack with no layer, for an unknown cause. So the zero of these shifts is unsure by about that much, and those from the blank were mostly more negative than the measured ones.", "threshold_shift_of_all_cells_V": {"mean": -0.268, "standard_error": 0.067, "cells": 127, "mean_from_the_stack_with_no_layer": -0.002}, "r2SCAN": {"vacuum_step_hafnia_less_silica_eV": -2.17, "slab_gap_eV": 2.363, "highest_filled_state_shares": {"Si": 0.02, "O": 0.94, "Hf": 0.0, "Mo": 0.0, "Ti": 0.03}, "lowest_empty_state_shares": {"Si": 0.0, "O": 0.35, "Hf": 0.02, "Mo": 0.56, "Ti": 0.07}, "threshold_shift_V": -0.232, "largest_force_left_eV_per_angstrom": 0.101, "dopants": {"Mo": {"effective_coordination_number": 3.85, "oxygen_bond_angstrom": 1.782, "share_of_its_oxygens_on_Si": 0.18, "share_of_its_oxygens_on_Hf": 0.35}, "Ti": {"effective_coordination_number": 4.17, "oxygen_bond_angstrom": 1.862, "share_of_its_oxygens_on_Si": 0.31, "share_of_its_oxygens_on_Hf": 0.44}}, "Si_O_Si_bridges": 44, "oxygens_on_one_Si": 8, "O_O_bonds": 0}, "structure_from_the_learned_potentials": {"cell_angstrom": [10.5, 10.5, 30.0], "elements": "Si O O O O O Si Si Si O O Si O O O O Si O Si O O Si Si O O O Si O O Si O O Si Si O Si O Si O O Si Si Si O O O O O Si O O O O O O O O O Si O O O Si O Si O Si O O O Si O Hf Hf Hf O O O O O O O O O O O O Hf Hf Hf O O Hf Hf Hf O Hf Hf O Hf Hf O O O O O Hf O O O Hf Hf O Hf O O O Hf O Hf O O O O O O O O Hf O O O O O O Hf Hf Hf O Hf O O O O O Mo O O Mo O Mo O O O O Ti O O O O O O Mo O O Ti O O Ti O O Ti", "tags": "1110001011101001010110000001010001111000110010010101001010110110100101012222112221122111111211222121212111221111211122122111122222122121222111221111111111111111111111111111", "positions_angstrom": [[8.689, 6.043, 11.214], [9.02, 5.211, 9.888], [4.179, 0.077, 9.739], [1.648, 9.165, 5.65], [3.771, 7.743, 5.272], [7.476, 1.032, 5.913], [1.781, 2.444, 12.733], [8.667, 5.42, 8.326], [6.884, 6.565, 13.196], [0.813, 1.206, 12.406], [3.899, 5.219, 11.182], [5.131, 8.196, 6.059], [9.953, 9.454, 12.304], [7.151, 5.95, 8.206], [3.136, 3.356, 7.215], [4.02, 8.773, 11.999], [9.757, 3.975, 6.304], [7.206, 5.787, 11.804], [4.71, 3.02, 7.187], [2.39, 3.052, 11.343], [2.03, 4.478, 9.252], [0.182, 9.459, 6.266], [2.316, 7.725, 5.968], [6.136, 0.165, 7.935], [9.752, 8.157, 5.929], [8.655, 4.036, 7.492], [6.038, 0.501, 6.376], [10.249, 0.419, 10.177], [9.465, 2.635, 5.499], [0.623, 5.173, 12.922], [4.958, 1.707, 6.249], [1.26, 6.576, 5.549], [10.224, 6.617, 6.114], [3.428, 9.364, 10.572], [0.577, 8.835, 16.139], [2.456, 4.574, 10.799], [2.148, 4.335, 16.106], [5.891, 5.716, 7.217], [1.317, 1.88, 8.517], [0.708, 3.971, 7.021], [5.414, 1.08, 9.182], [4.327, 5.25, 12.761], [0.189, 0.71, 8.676], [9.818, 6.382, 7.685], [4.616, 5.303, 15.954], [0.458, 9.828, 7.842], [9.933, 0.17, 5.55], [6.345, 1.336, 10.463], [9.016, 1.282, 6.266], [0.806, 3.619, 13.299], [6.062, 6.858, 6.043], [6.691, 1.81, 13.145], [9.345, 1.273, 7.887], [4.539, 5.926, 8.109], [3.512, 7.919, 9.832], [2.402, 7.455, 7.578], [8.782, 7.653, 10.93], [9.585, 5.311, 5.376], [0.517, 10.411, 11.514], [1.369, 5.544, 11.54], [4.741, 8.423, 7.63], [1.887, 9.758, 10.901], [8.471, 8.827, 12.047], [5.104, 2.772, 8.732], [6.366, 0.739, 11.984], [5.697, 9.625, 5.553], [1.774, 3.389, 8.086], [9.558, 5.491, 12.486], [5.662, 4.224, 6.618], [4.508, 10.369, 14.976], [3.788, 7.325, 8.385], [7.396, 9.991, 11.768], [4.378, 4.536, 24.288], [7.878, 9.788, 24.306], [6.128, 1.871, 23.191], [7.878, 0.756, 22.914], [2.61, 7.317, 21.034], [7.958, 2.297, 19.166], [6.13, 8.494, 24.675], [4.379, 3.282, 22.703], [7.882, 8.537, 22.721], [2.844, 1.82, 17.521], [4.536, 10.498, 19.751], [6.126, 5.683, 24.721], [6.125, 0.437, 24.727], [5.7, 0.425, 17.376], [6.046, 2.156, 21.062], [2.66, 6.068, 19.274], [4.459, 3.594, 20.511], [6.083, 6.318, 19.201], [2.663, 4.689, 20.81], [4.378, 0.755, 22.906], [5.537, 3.887, 17.091], [0.852, 3.552, 20.544], [4.378, 9.79, 24.303], [0.878, 0.756, 22.907], [0.878, 4.537, 24.294], [8.004, 3.605, 20.665], [4.38, 8.535, 22.72], [6.204, 1.066, 19.239], [7.877, 4.535, 24.292], [4.305, 4.965, 18.793], [2.628, 0.44, 24.724], [7.698, 7.985, 13.232], [6.083, 7.696, 21.055], [2.818, 2.131, 20.799], [2.63, 7.125, 23.2], [9.625, 3.244, 24.667], [9.615, 2.104, 21.103], [9.727, 9.854, 20.76], [2.487, 0.722, 19.314], [0.775, 8.595, 20.614], [9.631, 8.496, 24.677], [8.051, 8.475, 20.598], [9.669, 4.589, 20.455], [7.487, 5.913, 14.568], [7.879, 6.011, 22.908], [9.627, 1.874, 23.195], [7.678, 7.429, 19.015], [9.63, 7.127, 23.202], [2.63, 5.684, 24.721], [4.316, 7.481, 19.096], [7.577, 10.233, 19.725], [9.683, 7.352, 21.121], [2.419, 9.821, 20.799], [2.629, 3.244, 24.659], [0.874, 3.283, 22.709], [9.629, 0.439, 24.728], [2.628, 1.873, 23.19], [7.878, 3.284, 22.706], [6.273, 4.798, 20.592], [9.628, 5.684, 24.721], [0.88, 6.008, 22.907], [2.466, 6.957, 17.037], [0.879, 8.534, 22.72], [9.48, 0.824, 19.416], [0.878, 9.79, 24.302], [6.129, 7.126, 23.2], [6.127, 3.242, 24.66], [4.206, 8.724, 20.661], [0.046, 2.521, 16.6], [1.082, 7.467, 18.937], [4.38, 6.009, 22.903], [2.628, 8.496, 24.674], [4.812, 0.506, 12.524], [9.245, 5.544, 15.094], [7.251, 2.753, 16.506], [1.385, 4.479, 18.679], [1.631, 8.587, 17.407], [5.061, 2.697, 18.722], [8.813, 1.907, 16.18], [5.027, 3.851, 13.143], [9.418, 6.058, 16.675], [4.83, 2.399, 15.665], [5.283, 6.507, 13.192], [4.898, 2.149, 13.757], [9.151, 3.839, 15.083], [8.939, 0.598, 17.423], [0.832, 9.938, 18.776], [3.004, 9.786, 17.406], [2.999, 2.07, 13.695], [6.804, 5.151, 17.791], [3.63, 9.286, 13.74], [2.969, 5.422, 13.646], [2.043, 9.812, 13.704], [4.257, 0.809, 16.515], [0.478, 5.997, 14.366], [0.765, 1.984, 19.177], [1.532, 3.196, 17.322], [3.48, 7.822, 14.692], [8.801, 1.068, 14.735], [3.034, 5.828, 15.47]]}, "structure_after_r2SCAN": {"cell_angstrom": [10.5, 10.5, 30.0], "elements": "Si O O O O O Si Si Si O O Si O O O O Si O Si O O Si Si O O O Si O O Si O O Si Si O Si O Si O O Si Si Si O O O O O Si O O O O O O O O O Si O O O Si O Si O Si O O O Si O Hf Hf Hf O O O O O O O O O O O O Hf Hf Hf O O Hf Hf Hf O Hf Hf O Hf Hf O O O O O Hf O O O Hf Hf O Hf O O O Hf O Hf O O O O O O O O Hf O O O O O O Hf Hf Hf O Hf O O O O O Mo O O Mo O Mo O O O O Ti O O O O O O Mo O O Ti O O Ti O O Ti", "tags": "1110001011101001010110000001010001111000110010010101001010110110100101012222112221122111111211222121212111221111211122122111122222122121222111221111111111111111111111111111", "positions_angstrom": [[8.931, 6.018, 11.225], [9.091, 5.207, 9.862], [4.247, 0.077, 9.784], [1.648, 9.165, 5.65], [3.771, 7.743, 5.272], [7.476, 1.032, 5.913], [2.122, 2.443, 12.806], [8.667, 5.42, 8.326], [7.187, 6.608, 13.264], [1.131, 1.222, 12.448], [4.172, 5.197, 11.224], [5.131, 8.196, 6.059], [10.15, 9.534, 12.372], [7.151, 5.95, 8.206], [3.136, 3.356, 7.215], [4.187, 8.799, 12.017], [9.757, 3.975, 6.304], [7.477, 5.816, 11.882], [4.71, 3.02, 7.187], [2.706, 3.032, 11.401], [2.133, 4.409, 9.313], [0.182, 9.459, 6.266], [2.316, 7.725, 5.968], [6.136, 0.165, 7.935], [9.752, 8.157, 5.929], [8.655, 4.036, 7.492], [6.038, 0.501, 6.376], [10.376, 0.464, 10.224], [9.465, 2.635, 5.499], [0.858, 5.135, 12.925], [4.958, 1.707, 6.249], [1.26, 6.576, 5.549], [10.224, 6.617, 6.114], [3.533, 9.335, 10.604], [1.334, 8.945, 16.385], [2.726, 4.541, 10.819], [2.72, 4.573, 16.303], [5.891, 5.716, 7.217], [1.317, 1.88, 8.517], [0.708, 3.971, 7.021], [5.45, 1.088, 9.19], [4.638, 5.263, 12.801], [0.189, 0.71, 8.676], [9.818, 6.382, 7.685], [5.241, 5.385, 16.021], [0.458, 9.828, 7.842], [9.933, 0.17, 5.55], [6.415, 1.333, 10.451], [9.016, 1.282, 6.266], [1.158, 3.627, 13.398], [6.062, 6.858, 6.043], [6.996, 1.814, 13.087], [9.345, 1.273, 7.887], [4.539, 5.926, 8.109], [3.562, 7.896, 9.852], [2.402, 7.455, 7.578], [9.084, 7.636, 10.997], [9.585, 5.311, 5.376], [0.695, 10.473, 11.545], [1.7, 5.529, 11.618], [4.741, 8.423, 7.63], [2.003, 9.725, 10.943], [8.712, 8.852, 12.047], [5.104, 2.772, 8.732], [6.614, 0.727, 11.952], [5.697, 9.625, 5.553], [1.774, 3.389, 8.086], [9.831, 5.349, 12.397], [5.662, 4.224, 6.618], [4.895, 10.557, 15.058], [3.788, 7.325, 8.385], [7.641, 9.997, 11.658], [5.178, 4.669, 24.506], [8.678, 9.922, 24.524], [6.928, 2.005, 23.409], [8.678, 0.89, 23.132], [3.404, 7.453, 21.256], [8.754, 2.412, 19.37], [6.93, 8.627, 24.893], [5.179, 3.416, 22.921], [8.682, 8.671, 22.938], [3.547, 2.007, 17.682], [5.358, 10.616, 19.97], [6.926, 5.816, 24.938], [6.925, 0.571, 24.945], [6.354, 0.548, 17.5], [6.852, 2.28, 21.252], [3.434, 6.183, 19.502], [5.248, 3.692, 20.716], [6.862, 6.434, 19.336], [3.455, 4.818, 21.037], [5.178, 0.889, 23.124], [6.132, 4.009, 17.255], [1.636, 3.662, 20.763], [5.178, 9.923, 24.521], [1.678, 0.89, 23.124], [1.678, 4.671, 24.511], [8.785, 3.697, 20.879], [5.18, 8.669, 22.937], [6.981, 1.175, 19.335], [8.677, 4.669, 24.509], [5.038, 5.061, 18.963], [3.428, 0.573, 24.942], [7.915, 8.07, 13.25], [6.868, 7.823, 21.271], [3.61, 2.254, 21.007], [3.43, 7.259, 23.418], [10.425, 3.377, 24.884], [10.4, 2.213, 21.323], [10.496, 9.977, 20.985], [3.267, 0.848, 19.502], [1.558, 8.729, 20.83], [10.431, 8.63, 24.894], [8.822, 8.595, 20.807], [10.452, 4.691, 20.685], [7.865, 6.003, 14.624], [8.679, 6.145, 23.126], [10.427, 2.008, 23.413], [8.487, 7.494, 19.246], [10.43, 7.26, 23.419], [3.43, 5.818, 24.939], [5.098, 7.591, 19.311], [8.346, 10.336, 19.899], [10.474, 7.488, 21.341], [3.214, 9.956, 20.987], [3.429, 3.378, 24.876], [1.674, 3.417, 22.927], [10.429, 0.572, 24.946], [3.428, 2.006, 23.407], [8.678, 3.417, 22.924], [7.076, 4.91, 20.713], [10.428, 5.818, 24.939], [1.68, 6.142, 23.125], [3.261, 7.109, 17.238], [1.678, 8.668, 22.937], [10.261, 0.932, 19.627], [1.678, 9.924, 24.52], [6.929, 7.26, 23.417], [6.927, 3.375, 24.878], [5.006, 8.849, 20.87], [0.64, 2.782, 16.884], [1.867, 7.581, 19.154], [5.18, 6.142, 23.12], [3.428, 8.63, 24.891], [5.131, 0.429, 12.638], [9.615, 5.704, 15.226], [7.823, 2.804, 16.834], [2.146, 4.601, 18.918], [2.412, 8.704, 17.634], [5.789, 2.796, 18.935], [9.436, 2.077, 16.456], [5.36, 3.868, 13.176], [9.88, 6.38, 16.731], [5.41, 2.542, 15.746], [5.589, 6.529, 13.243], [5.273, 2.184, 13.85], [9.59, 3.999, 15.389], [9.68, 0.718, 17.632], [1.597, 10.052, 19.005], [3.753, 9.954, 17.669], [3.359, 2.096, 13.767], [7.408, 5.341, 17.803], [4.039, 9.414, 13.774], [3.372, 5.492, 13.802], [2.442, 9.885, 13.823], [4.897, 0.943, 16.636], [0.712, 6.078, 14.29], [1.544, 2.092, 19.403], [2.21, 3.379, 17.505], [4.029, 7.967, 14.795], [9.39, 1.299, 14.977], [3.689, 5.993, 15.57]]}, "run_times": ["melt and quench of 2 cells with the learned potential PET-MAD, 64 runs (172 atoms): 2,129 to 6,232 s each on 4 vCPUs (AMD EPYC, Intel Xeon).", "r²SCAN relaxation, 128 runs (172 atoms): 163 to 1,168 s each on 16 vCPUs (AMD EPYC, Intel Xeon).", "HSE06 single point, 4 runs (172 atoms): 788 to 1,011 s each on 16 vCPUs (AMD EPYC)."]}